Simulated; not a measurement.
{"material": "amorphous SiO₂/largely crystalline HfO₂ with an oxide layer of 75% Ba and 25% Pb", "family": "dipole layers between amorphous silica and largely crystalline hafnia", "design": {"dopant": "Pb", "codopant": "Ba", "share": 75}, "added_cations_1e14_per_cm2": {"Ba": 5.44, "Pb": 1.81}, "method": "Learned potentials made this structure. NEP89 quenched the two films, and PET-MAD relaxed them, and then, with every mass set to 25 u, melted the middle of the stack at 5000 K, held it at 3200 K for 4.5 ps, cooled it to 1400 K in 9 ps and then to 100 K, and relaxed it. r²SCAN at 500 eV (PAW, Γ point, dipole correction) then relaxed it for up to 12 steps, towards 0.12 eV/Å. Atoms tagged 0 stayed where the potentials put them, and those tagged 2 moved as one body. The undoped stacks' and crystalline oxides' values were calculated beforehand in the DFT code, with the same PAW files. A threshold shift is the vacuum step of a blank, which is the same stack with a layer of HfO₂, less this stack's.", "check_against_measurements": "This method missed its check: for six elements, differences between mean shifts were 0.32 V off, where 0.25 was allowed and predicting no change gives 0.44. That supports a large change's direction, and not its size. The other quantities are unchecked. No measured shift was compared for Ba. No measured shift was compared for Pb.", "limits": "There is no silicon channel, gate metal or fixed charge, and the layer was put at the interface by hand. The potentials have no explicit long-range electrostatics. PET-MAD's energies favour large dipoles more than r²SCAN's do, so it probably exaggerates differences between layers. The slab's free faces can set its gap. The melt's height is fixed by an assumed volume for each oxide, which the added thickness mostly repeats.", "note": "This is one small glass. Its step scatters from glass to glass by 0.6 to 1.2 V, depending on the layer, so only the mean of many is a prediction. A state's shares are as the DFT code divides it among the atoms, and another division would give other shares.", "zero_of_the_shifts": "The blank only adds HfO₂ to HfO₂, which should shift nothing, yet its vacuum step lies 0.26 ± 0.05 V from that of the stack with no layer, for an unknown cause. So the zero of these shifts is unsure by about that much, and those from the blank were mostly more negative than the measured ones.", "threshold_shift_of_all_cells_V": {"mean": -1.368, "standard_error": 0.085, "cells": 128, "mean_from_the_stack_with_no_layer": -1.103}, "r2SCAN": {"vacuum_step_hafnia_less_silica_eV": 0.207, "slab_gap_eV": 3.239, "highest_filled_state_shares": {"O": 0.92, "Si": 0.01, "Hf": 0.03, "Ba": 0.01, "Pb": 0.04}, "lowest_empty_state_shares": {"O": 0.38, "Si": 0.01, "Hf": 0.07, "Ba": 0.01, "Pb": 0.52}, "threshold_shift_V": -1.795, "largest_force_left_eV_per_angstrom": 0.289, "dopants": {"Ba": {"effective_coordination_number": 5.64, "oxygen_bond_angstrom": 2.707, "share_of_its_oxygens_on_Si": 0.67, "share_of_its_oxygens_on_Hf": 0.46}, "Pb": {"effective_coordination_number": 2.59, "oxygen_bond_angstrom": 2.247, "share_of_its_oxygens_on_Si": 0.4, "share_of_its_oxygens_on_Hf": 0.6}}, "Si_O_Si_bridges": 40, "oxygens_on_one_Si": 15, "O_O_bonds": 0}, "structure_from_the_learned_potentials": {"cell_angstrom": [10.5, 10.5, 30.0], "elements": "O Si O O Si O O O O O O O Si Si O O Si Si O O Si O O O O O O Si Si O Si Si O Si Si Si O Si O O O Si Si O O O O O Si Si O O Si Si O O O O O O Si O O O O Si O O O O Si O O O O Hf O O Hf O O O O O O O Hf O O O O O O Hf O O O O Hf O O O Hf Hf O O Hf Hf O O O O O O O O Hf O Hf O Hf Hf O Hf O Hf O Hf O Hf Hf O Hf O O Hf O Hf Hf O O Hf O Hf O Ba Pb O Ba O Ba O Ba O Ba O O Ba Pb O", "tags": "1110101000100111000001001001111110110001010111110001001000010100101100101222221122111122212121221122121111222111111212221222212121112121222112111111111111111111", "positions_angstrom": [[1.174, 3.661, 12.261], [0.732, 7.934, 11.121], [10.369, 1.712, 11.002], [10.174, 3.996, 5.49], [5.155, 10.468, 11.279], [6.128, 1.006, 5.967], [5.425, 1.304, 10.338], [4.032, 7.667, 8.591], [0.287, 7.834, 7.805], [8.171, 8.088, 8.155], [4.857, 0.423, 12.783], [9.475, 1.37, 5.881], [5.433, 10.312, 6.862], [3.197, 3.816, 9.684], [10.059, 8.555, 10.132], [1.306, 8.941, 12.325], [9.619, 8.668, 8.555], [2.504, 10.096, 7.123], [2.319, 4.42, 5.868], [2.261, 8.677, 6.321], [0.765, 8.012, 6.261], [7.042, 6.974, 10.291], [1.303, 0.606, 6.75], [10.314, 9.224, 5.65], [1.556, 2.942, 16.854], [5.412, 8.695, 6.544], [7.575, 3.194, 5.791], [3.0, 3.478, 16.218], [1.04, 8.759, 13.964], [1.942, 2.845, 9.83], [6.564, 7.887, 11.578], [8.775, 1.425, 11.409], [10.188, 4.182, 10.097], [4.936, 7.294, 7.287], [0.632, 2.129, 17.958], [0.649, 3.119, 10.872], [6.409, 2.52, 8.094], [6.594, 1.3, 9.155], [6.242, 6.45, 7.734], [3.959, 4.343, 10.899], [8.523, 5.543, 8.713], [8.582, 9.398, 13.294], [10.264, 0.127, 6.534], [7.999, 1.284, 9.939], [2.704, 4.911, 15.432], [1.556, 7.384, 14.675], [0.043, 0.819, 17.228], [5.328, 7.287, 12.375], [9.132, 2.937, 6.198], [0.816, 5.0, 6.122], [6.099, 10.469, 8.345], [2.116, 7.677, 10.26], [6.217, 2.586, 6.469], [9.75, 4.507, 8.587], [3.529, 2.398, 15.146], [9.269, 3.171, 7.802], [0.504, 5.069, 7.72], [4.152, 6.164, 6.41], [0.719, 6.55, 5.557], [3.922, 9.53, 10.741], [3.755, 4.588, 6.641], [10.007, 3.079, 18.689], [2.544, 9.824, 8.715], [3.454, 4.271, 8.204], [0.374, 6.569, 11.819], [7.463, 6.754, 8.727], [8.172, 2.542, 12.365], [8.908, 10.457, 12.121], [3.888, 0.28, 6.721], [4.923, 3.544, 6.142], [3.208, 8.656, 9.594], [9.679, 10.195, 7.997], [0.648, 6.02, 17.486], [2.658, 2.421, 22.49], [10.432, 2.412, 22.685], [4.062, 7.662, 22.98], [2.69, 0.664, 24.441], [7.942, 0.664, 24.442], [2.921, 5.852, 20.291], [7.769, 10.081, 14.507], [10.426, 5.909, 22.69], [7.936, 4.163, 24.456], [2.751, 9.275, 19.223], [4.697, 1.915, 18.944], [1.088, 6.697, 20.166], [8.71, 5.528, 15.177], [9.309, 4.159, 22.981], [2.686, 4.161, 24.451], [0.251, 0.657, 24.5], [7.35, 2.193, 18.569], [2.649, 5.906, 22.493], [3.798, 7.839, 16.362], [7.899, 5.907, 22.495], [5.767, 3.669, 18.464], [7.909, 2.423, 22.495], [10.432, 9.407, 22.682], [9.354, 4.37, 20.831], [5.986, 5.702, 18.728], [1.4, 2.412, 24.073], [7.939, 7.66, 24.446], [4.008, 3.849, 17.418], [5.497, 7.667, 24.51], [2.234, 6.522, 16.462], [6.268, 0.524, 18.244], [9.01, 0.692, 20.803], [5.053, 9.32, 18.354], [4.062, 4.163, 22.98], [6.651, 2.415, 24.078], [5.178, 9.412, 22.689], [6.71, 3.972, 16.703], [6.486, 7.82, 20.027], [6.512, 7.214, 16.518], [8.934, 7.616, 20.841], [4.083, 4.18, 20.791], [3.328, 6.36, 18.36], [0.247, 7.66, 24.505], [7.733, 5.648, 16.766], [5.502, 0.663, 24.503], [9.314, 7.658, 22.978], [5.495, 4.163, 24.509], [4.438, 9.406, 20.31], [4.068, 0.665, 22.977], [2.687, 7.66, 24.448], [6.646, 5.912, 24.081], [5.183, 2.416, 22.688], [7.894, 9.356, 20.36], [5.175, 5.915, 22.694], [0.097, 5.177, 19.227], [2.656, 9.41, 22.492], [8.451, 2.617, 20.212], [7.491, 6.026, 20.299], [6.9, 3.989, 20.267], [1.398, 9.407, 24.073], [1.706, 1.58, 19.068], [7.908, 9.41, 22.493], [3.114, 2.442, 20.203], [0.244, 4.159, 24.507], [9.319, 0.659, 22.975], [6.649, 9.412, 24.075], [7.967, 9.852, 18.378], [3.713, 0.67, 20.969], [1.395, 5.907, 24.077], [3.982, 7.531, 20.904], [5.08, 7.364, 17.926], [9.908, 8.773, 14.01], [2.834, 5.812, 12.721], [0.885, 9.03, 20.164], [7.832, 8.048, 12.66], [9.003, 5.201, 12.772], [6.235, 10.486, 20.329], [2.984, 0.106, 16.952], [8.657, 5.822, 18.626], [6.359, 2.086, 14.532], [5.712, 0.528, 16.38], [5.481, 8.779, 14.597], [1.774, 4.173, 19.798], [1.717, 10.007, 14.694], [2.374, 1.32, 13.063], [9.3, 9.616, 16.576], [6.412, 9.448, 11.1]]}, "structure_after_r2SCAN": {"cell_angstrom": [10.5, 10.5, 30.0], "elements": "O Si O O Si O O O O O O O Si Si O O Si Si O O Si O O O O O O Si Si O Si Si O Si Si Si O Si O O O Si Si O O O O O Si Si O O Si Si O O O O O O Si O O O O Si O O O O Si O O O O Hf O O Hf O O O O O O O Hf O O O O O O Hf O O O O Hf O O O Hf Hf O O Hf Hf O O O O O O O O Hf O Hf O Hf Hf O Hf O Hf O Hf O Hf Hf O Hf O O Hf O Hf Hf O O Hf O Hf O Ba Pb O Ba O Ba O Ba O Ba O O Ba Pb O", "tags": "1110101000100111000001001001111110110001010111110001001000010100101100101222221122111122212121221122121111222111111212221222212121112121222112111111111111111111", "positions_angstrom": [[1.158, 3.58, 12.217], [0.694, 7.842, 11.043], [10.366, 1.624, 10.958], [10.174, 3.996, 5.49], [5.108, 10.475, 11.25], [6.128, 1.006, 5.967], [5.411, 1.305, 10.309], [4.032, 7.667, 8.591], [0.287, 7.834, 7.805], [8.171, 8.088, 8.155], [4.823, 0.456, 12.741], [9.475, 1.37, 5.881], [5.433, 10.312, 6.862], [3.204, 3.75, 9.67], [10.015, 8.524, 10.118], [1.201, 8.868, 12.228], [9.619, 8.668, 8.555], [2.504, 10.096, 7.123], [2.319, 4.42, 5.868], [2.261, 8.677, 6.321], [0.765, 8.012, 6.261], [6.996, 6.949, 10.265], [1.303, 0.606, 6.75], [10.314, 9.224, 5.65], [0.85, 2.986, 16.533], [5.412, 8.695, 6.544], [7.575, 3.194, 5.791], [2.426, 3.354, 16.192], [0.872, 8.643, 13.833], [1.919, 2.809, 9.772], [6.429, 7.851, 11.518], [8.771, 1.365, 11.372], [10.163, 4.12, 10.084], [4.936, 7.294, 7.287], [-0.004, 2.053, 17.584], [0.632, 3.045, 10.829], [6.409, 2.52, 8.094], [6.594, 1.3, 9.155], [6.242, 6.45, 7.734], [3.97, 4.238, 10.896], [8.523, 5.543, 8.713], [8.437, 9.323, 13.241], [10.264, 0.127, 6.534], [8.006, 1.244, 9.902], [2.459, 4.81, 15.411], [1.331, 7.226, 14.466], [-0.655, 0.837, 16.768], [5.143, 7.264, 12.227], [9.132, 2.937, 6.198], [0.816, 5.0, 6.122], [6.099, 10.469, 8.345], [2.084, 7.639, 10.186], [6.217, 2.586, 6.469], [9.75, 4.507, 8.587], [3.018, 2.258, 15.188], [9.269, 3.171, 7.802], [0.504, 5.069, 7.72], [4.152, 6.164, 6.41], [0.719, 6.55, 5.557], [3.847, 9.55, 10.751], [3.755, 4.588, 6.641], [9.423, 2.985, 18.402], [2.544, 9.824, 8.715], [3.454, 4.271, 8.204], [0.346, 6.453, 11.687], [7.463, 6.754, 8.727], [8.196, 2.522, 12.291], [8.805, 10.407, 12.101], [3.888, 0.28, 6.721], [4.923, 3.544, 6.142], [3.188, 8.642, 9.594], [9.679, 10.195, 7.997], [0.22, 5.966, 17.203], [2.109, 2.331, 22.181], [9.884, 2.323, 22.375], [3.514, 7.572, 22.671], [2.142, 0.574, 24.132], [7.393, 0.575, 24.132], [2.385, 5.766, 20.031], [7.661, 9.98, 14.493], [9.877, 5.819, 22.38], [7.387, 4.074, 24.146], [2.177, 9.151, 18.903], [4.207, 1.642, 18.652], [0.567, 6.622, 19.839], [7.893, 4.819, 14.945], [8.76, 4.07, 22.671], [2.138, 4.071, 24.141], [-0.297, 0.568, 24.19], [6.793, 2.129, 18.35], [2.101, 5.817, 22.184], [3.469, 7.752, 16.143], [7.351, 5.817, 22.185], [5.135, 3.51, 18.421], [7.36, 2.333, 22.185], [9.884, 9.318, 22.372], [8.806, 4.318, 20.525], [5.538, 5.539, 18.451], [0.851, 2.322, 23.763], [7.39, 7.57, 24.136], [3.127, 3.542, 17.644], [4.949, 7.577, 24.201], [1.905, 6.452, 16.319], [5.796, 0.416, 17.956], [8.483, 0.596, 20.502], [4.543, 9.254, 18.096], [3.514, 4.074, 22.67], [6.102, 2.325, 23.768], [4.63, 9.322, 22.379], [5.83, 3.802, 16.545], [6.027, 7.671, 19.61], [6.132, 7.078, 16.308], [8.419, 7.499, 20.536], [3.596, 4.057, 20.391], [2.948, 6.261, 18.135], [-0.301, 7.571, 24.196], [7.062, 5.344, 16.567], [4.953, 0.574, 24.193], [8.765, 7.568, 22.668], [4.946, 4.074, 24.2], [3.833, 9.373, 20.019], [3.519, 0.576, 22.667], [2.138, 7.57, 24.138], [6.097, 5.823, 23.771], [4.635, 2.326, 22.378], [7.357, 9.24, 20.072], [4.627, 5.825, 22.384], [-0.416, 5.081, 18.908], [2.108, 9.321, 22.182], [7.935, 2.52, 19.951], [7.018, 5.882, 20.011], [6.364, 3.875, 20.088], [0.85, 9.318, 23.763], [1.101, 1.466, 18.651], [7.36, 9.321, 22.184], [2.513, 2.372, 19.767], [-0.304, 4.069, 24.197], [8.77, 0.57, 22.666], [6.1, 9.322, 23.765], [7.496, 9.751, 18.1], [3.091, 0.62, 20.649], [0.846, 5.818, 23.767], [3.467, 7.456, 20.592], [4.716, 7.281, 17.742], [9.748, 8.625, 13.89], [2.8, 5.723, 12.703], [0.301, 8.942, 19.85], [7.655, 7.996, 12.63], [8.977, 5.069, 12.744], [5.705, 10.332, 20.071], [2.589, 0.031, 16.753], [8.149, 5.632, 18.297], [6.442, 2.137, 14.507], [5.375, 0.413, 16.07], [5.211, 8.803, 14.502], [1.175, 4.08, 19.642], [1.528, 9.889, 14.56], [2.279, 1.218, 13.005], [8.96, 9.37, 16.458], [6.33, 9.419, 11.036]]}, "run_times": ["melt and quench of 2 cells with the learned potential PET-MAD, 64 runs (160 atoms): 2,989 to 5,808 s each on 4 vCPUs (AMD EPYC, Intel Xeon).", "r²SCAN relaxation, 128 runs (160 atoms): 133 to 1,210 s each on 16 vCPUs (AMD EPYC, Intel Xeon).", "HSE06 single point, 4 runs (160 atoms): 426 to 1,100 s each on 16 vCPUs (AMD EPYC, Intel Xeon)."]}